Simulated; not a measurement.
{"formula": "Cs2Li3I5", "space_group": "C2/m", "property": "electronic permittivity and Born charges", "method": {"name": "HSE06 perturbation theory, with the ions held, on the structure from r²SCAN+rVV10", "program": "dft", "known_error": "In our tests of HSE06 on 19 crystals without moments, the electronic permittivity was typically 2% from the measured one, and at worst 35% too low."}, "notes": ["The indices and the reflectance, at normal incidence, hold well below the gap and above the vibrations, and the polarisability is by Clausius and Mossotti's relation. A single permittivity is a mean over directions, and the single index and the reflectance follow from the mean electronic permittivity. The principal indices are listed lowest first, and the birefringence is their spread.", "Tensors have x along a and y in the plane of a and b, and a Born tensor is that of the atom at its site's listed position, with a row for each direction of the field. An element's sites are numbered in the structure's order.", "The structure's stability wasn't tested in HSE06.", "The values leave out spin–orbit coupling.", "The remaining notes are on the crystal's structure and ground state.", "The gap of a halide in r²SCAN+rVV10 is typically 25 to 35% too narrow, by our tests.", "With spin–orbit coupling a gap in r²SCAN+rVV10 is usually too narrow, so it needn't be nearer the real one than the gap without."], "caution": "Some of these results are doubtful; see the notes after them.", "values": {"electronic_permittivity": 3.15, "refractive_index": 1.77, "principal_refractive_indices": [1.769, 1.769, 1.785], "birefringence": 0.016, "reflectance_below_the_gap": 0.078, "electronic_polarisability_Å3_per_formula_unit": 37.7, "electronic_permittivity_tensor": [[3.14, 0, -0.02], [0, 3.13, 0], [-0.02, 0, 3.18]], "born_charges_e": [{"site": "Cs", "mean": 1.31, "tensor": [[1.44, 0, 0.06], [0, 1.18, 0], [0.08, 0, 1.3]]}, {"site": "Li1", "mean": 1.26, "tensor": [[1.1, 0, 0], [0, 1.41, 0], [-0.04, 0, 1.25]]}, {"site": "Li2", "mean": 1.03, "tensor": [[0.96, 0, -0.08], [0, 1.08, 0], [-0.1, 0, 1.04]]}, {"site": "I1", "mean": -1.16, "tensor": [[-1.2, 0, 0.17], [0, -0.89, 0], [0.2, 0, -1.39]]}, {"site": "I2", "mean": -1.17, "tensor": [[-1.12, 0, -0.05], [0, -1.35, 0], [-0.05, 0, -1.04]]}, {"site": "I3", "mean": -1.21, "tensor": [[-1.24, 0, -0.01], [0, -1.17, 0], [-0.01, 0, -1.23]]}]}, "structure": {"cell": {"a": 16.652, "b": 4.653, "c": 10.834, "beta": 115.58}, "sites": [["Cs", "4i", 0.1841, 0, 0.7256], ["Li", "2a", 0, 0, 0], ["Li", "4i", 0.4489, 0, 0.7071], ["I", "2d", 0, 0.5, 0.5], ["I", "4i", 0.1418, 0, 0.3079], ["I", "4i", 0.3972, 0, 0.0588]], "relaxed_in": "r²SCAN+rVV10", "starting_structure": "a calculated one from the Materials Project"}, "ground_state": {"method": "r²SCAN+rVV10", "program": "dft", "energy_above_hull_meV_per_atom": 0, "magnetic_order": "none"}, "notes_on_the_results": {"notes": ["Those differ slightly, which adds to the error of any difference between the runs, and can by itself fail a check.", "The field's k-mesh was a little too coarse. So HSE06's response is corrected by two thirds of the change that r²SCAN shows from that mesh to a converged one, since HSE06's electronic permittivity changed by about that share in our tests. Uncorrected, the mean electronic permittivity is 3.13."]}, "run_times": {"this_property": ["HSE06 single point (10 atoms, 12 k-points): 12 s on 16 vCPUs (AMD EPYC).", "HSE06 DFPT permittivity and Born charges with their ground state (10 atoms, 12 k-points): 12 min on 16 vCPUs (AMD EPYC).", "r²SCAN DFPT permittivity and Born charges with their ground state (10 atoms, 12 k-points): 2.0 min on 4 vCPUs (AMD EPYC).", "r²SCAN DFPT permittivity and Born charges with their ground state (10 atoms, 30 k-points, further k-points of its own for the field's response): 32 s on 16 vCPUs (AMD EPYC).", "Together these used 3.5 vCPU-hours."]}}